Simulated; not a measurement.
{"formula": "RbHg2VBr8", "space_group": "P-1", "property": "refractive index and optical absorption", "method": {"name": "r²SCAN+rVV10 by independent particles, moved to HSE06's gap, without excitons, local fields, phonons or spin–orbit coupling", "program": "dft", "known_error": "We have no test on magnets, and in our tests on 54 other crystals with direct gaps over 1.2 eV, it missed the refractive index measured below the gap by 3% on average."}, "notes": ["The onsets share the error of HSE06's gap. In our tests on 44 magnetic insulators of 3d metals, HSE06 missed the measured gap, mostly an edge of absorption, by 0.7 eV on average, and was usually too wide.", "The remaining notes are on the crystal's structure and ground state.", "Without a U, the gap in r²SCAN+rVV10 of a compound with moments on an open d shell can be several times too narrow.", "r²SCAN+rVV10 can choose the wrong magnetic order, or give one to a crystal that really has none."], "caution": "Some of these results are doubtful; see the notes after them.", "structure": {"cell": {"a": 6.614, "b": 6.977, "c": 8.798, "alpha": 71.45, "beta": 81.66, "gamma": 83.19}, "sites": [["Rb", "1a", 0, 0, 0], ["Hg", "2i", 0.4972, 0.5393, 0.2227], ["V", "1g", 0, 0.5, 0.5], ["Br", "2i", 0.0714, 0.5223, 0.773], ["Br", "2i", 0.1719, 0.8171, 0.3613], ["Br", "2i", 0.3403, 0.2806, 0.4809], ["Br", "2i", 0.505, 0.7857, 0.9361]], "relaxed_in": "r²SCAN+rVV10", "starting_structure": "a calculated one from the Alexandria database"}, "values": {"refractive_index_at_long_wavelengths": 1.97, "electronic_permittivity": 3.9, "refractive_index_at_589_nm": 2.05, "refractive_index_at_589_nm_by_polarisation": {"at 31° from b": 1.96, "at 37° from a": 2.02, "at 54° from c": 2.17}, "birefringence_at_long_wavelengths": 0.175, "birefringence_at_589_nm": 0.204, "abbe_number": null, "onset_of_direct_absorption_at_1_per_μm_eV": 2.57, "onset_above_band_gap_eV": 0.07, "onset_of_direct_absorption_at_10_per_μm_eV": 3.84, "direct_absorption_at_589_nm_per_μm": 0, "efficiency_of_an_ideal_solar_cell_0.5_μm_thick_by_direct_absorption_percent": 4.3}, "ground_state": {"method": "r²SCAN+rVV10", "program": "dft", "energy_above_hull_meV_per_atom": 42, "magnetic_order": "antiferromagnetic"}, "notes_on_the_results": {"notes": ["Every transition is moved up by 1.60 eV, which makes the least direct gap 2.51 eV, as in HSE06. That is also its band gap, to within 0.02 eV.", "The transition across r²SCAN+rVV10's least direct gap is forbidden or nearly so: its Kane energy 2|p|²/m is under 0.01 eV. The first transition at that point whose mean Kane energy is 1 eV or more lies 2.66 eV higher.", "Some polarisation reaches 1 per μm at 2.54 eV, but from 2.67 to 3.20 eV none does, and only at 3.51 eV do they all. The first polarisation lies at 10° from b and the last at 44° from a, 61° apart. In between, the strongest absorption falls back to 0.00 per μm, at 2.96 eV.", "Up to 10 eV, the mean ε₂, smoothed by 0.1 eV, has peaks of 3.5 at 5.1 eV, 3.4 at 6.3 eV and 3.1 at 8.6 eV.", "The mean index rises by 0.0938 from 656 to 486 nm, for an Abbe number of 11.2, which doesn't count, since the crystal absorbs at or near those wavelengths.", "Sunlight (AM1.5G) offers 6.2 mA/cm² above the band gap of 2.50 eV, of which a film 500 nm thick on a mirror, with no reflection at its front, absorbs 2.1. With only the radiative loss of a perfect absorber with that gap, a film's efficiency would be 4.3%. That is as uncertain as the absorption near the edge.", "The shift exceeds the gap that it corrects, so the strength of the absorption near the edge is uncertain. Where that absorption is strong, the index is uncertain too, even at long wavelengths. In a magnet one shift for all transitions is crude, and those within an ion's own shell, which colour many such crystals, are missing. If p, d or f levels of Hg form a band edge, spin–orbit coupling mixes them, which can brighten a weak or forbidden transition, though not one that parity forbids, and can shrink the spread between polarisations.", "A weaker band lies below the main absorption, and the onset at 1 per μm may be either's.", "The remaining notes are on the crystal's structure and ground state.", "The crystal's relaxation moved far from the starting structure."]}, "run_times": {"this_property": ["HSE06 single point with band energies (24 atoms, 12 k-points, bands at 6 k-points, spin-polarised): 2.0 min on 32 vCPUs (Intel Xeon).", "r²SCAN+rVV10 single point with independent-particle optics (24 atoms, 60 k-points, 30-point k-mesh for the optics, 260 bands, k·p interpolation between the k-points, spin-polarised): 3.0 min on 16 vCPUs (Intel Xeon).", "r²SCAN+rVV10 single point with independent-particle optics (24 atoms, 60 k-points, 1 k-point for the optics, 49 empty bands, spin-polarised): 2.2 min on 16 vCPUs (Intel Xeon).", "Together these used 2.5 vCPU-hours."]}}